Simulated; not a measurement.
{"formula": "Ba4Y2Cu6O13", "space_group": "Pmmm", "property": "relaxed structure and formation energy", "method": {"name": "r²SCAN", "program": "dft", "known_error": "On oxides and halides in our tests, it missed measured formation enthalpies by 0.07 eV per atom and volumes by 1% on average. Its competing phases and elements may have used any of our builds. Put on one zero, their energies agreed within 0.13 meV per atom in nine of ten, but about one magnetic run in fifty ended in another state."}, "notes": ["A learned potential took the relaxation's first steps, and DFT finished it. No distortion of lower symmetry was looked for, except any that an order of spins or orbitals brings, so the crystal may be unstable against one.", "The hull is built from a list of measured and predicted phases of these elements, in the same method. Most of those were relaxed by a learned potential and then loosely by DFT, which in a few left the potential's cell as it was.", "In our tests the cohesive energies of 22 transition metals missed by 0.4 eV per atom on average, and a compound carries its elements' errors in proportion.", "The states at the Fermi level are averaged over about 0.1 eV.", "A label such as Cu1 counts that element's sites, in the structure's order.", "The formation energy is relative to bcc Ba, hcp Y (ferromagnetic in r²SCAN, unlike the real metal; the moments lower that metal by about 40 meV per Y atom), fcc Cu and O₂ molecules.", "r²SCAN binds monovalent Cu in oxides too weakly against divalent Cu and the metal, by about 0.1 eV for each Cu atom in our test against measurement. So it makes Cu₂O unstable against CuO and Cu, though the real one is stable.", "Without a U, r²SCAN can turn an insulating oxide or halide with moments into a metal.", "r²SCAN can give a metal moments that are too large, or that the real one lacks, and can choose the wrong order."], "structure": {"cell": {"a": 3.867, "b": 7.659, "c": 11.747}, "sites": [["Ba", "4u", 0, 0.2436, 0.3119], ["Y", "2m", 0, 0.251, 0], ["Cu", "1d", 0.5, 0, 0.5], ["Cu", "1h", 0.5, 0.5, 0.5], ["Cu", "2s", 0.5, 0, 0.1399], ["Cu", "2t", 0.5, 0.5, 0.1404], ["O", "1c", 0, 0, 0.5], ["O", "2q", 0, 0, 0.122], ["O", "2r", 0, 0.5, 0.1218], ["O", "2s", 0.5, 0, 0.3413], ["O", "2t", 0.5, 0.5, 0.3491], ["O", "4v", 0.5, 0.2501, 0.1215]], "relaxed_in": "r²SCAN", "before_relaxation": {"source": "a calculated one from the Materials Project", "space_group": "Pmmm", "cell": {"a": 3.909, "b": 7.721, "c": 11.972}, "sites": [["Ba", "4u", 0, 0.2428, 0.3123], ["Y", "2m", 0, 0.251, 0], ["Cu", "1d", 0.5, 0, 0.5], ["Cu", "1h", 0.5, 0.5, 0.5], ["Cu", "2s", 0.5, 0, 0.1402], ["Cu", "2t", 0.5, 0.5, 0.14], ["O", "1c", 0, 0, 0.5], ["O", "2q", 0, 0, 0.1209], ["O", "2r", 0, 0.5, 0.1207], ["O", "2s", 0.5, 0, 0.3416], ["O", "2t", 0.5, 0.5, 0.3506], ["O", "4v", 0.5, 0.2503, 0.1203]]}}, "values": {"formation_energy_eV_per_atom": -2.094, "energy_above_hull_meV_per_atom": 4, "cohesive_energy_eV_per_atom": 5.16, "band_gap_eV": 0.0, "states_at_fermi_level_per_eV_per_atom": 0.26, "unenhanced_sommerfeld_coefficient_mJ_per_K2_per_mol_of_atoms": 0.61, "density_g_per_cm3": 6.28, "volume_Å3_per_atom": 13.92, "magnetic_order": "antiferromagnetic", "kind_of_order_is_decided_in_this_method": true, "net_moment_μB_per_formula_unit": 0.0, "dimensions_of_bonding": 3, "is_polar": false, "nearest_neighbours_Å": {"Cu–O": 1.77, "Y–O": 2.38, "Ba–O": 2.71}, "neighbours": {"Ba": "9 O at 2.71 to 2.97 Å", "Y": "8 O (2 at 2.38 and 6 at 2.40 Å) [YO₈ cube]", "Cu1": "4 O (2 at 1.86 and 2 at 1.93 Å) [CuO₄ square]", "Cu2": "2 O at 1.77 Å (180° apart)", "Cu3 and Cu4": "5 O (4 at 1.93 to 1.95 and 1 at 2.37 to 2.45 Å) [CuO₅ square pyramid]", "O1": "2 Cu at 1.93 Å (180° apart) and 4 Ba at 2.89 Å", "O2, O3 and O6": "2 Cu at 1.93 to 1.95 Å (167 to 168° apart), 2 Y at 2.38 to 2.40 Å and 2 Ba at 2.91 to 2.97 Å", "O4 and O5": "2 Cu (1 at 1.77 to 1.86 and 1 at 2.37 to 2.45 Å) (180° apart) and 4 Ba at 2.71 to 2.79 Å"}, "shortest_distances_of_other_pairs_Å": {"Y–Cu": 3.18, "Cu–Cu": 3.29, "Ba–Cu": 3.36, "Ba–Y": 3.66, "Ba–Ba": 3.73, "Y–Y": 3.81}, "lowest_mixture_of_other_formulas": [{"formula": "Ba2YCu3O6", "space_group": "P4/mmm", "share_of_atoms": 0.416, "formation_energy_eV_per_atom": -2.131, "structure_is_from": "the Materials Project"}, {"formula": "Ba2YCu4O8", "space_group": "Cmmm", "share_of_atoms": 0.4, "formation_energy_eV_per_atom": -1.899, "structure_is_from": "the Materials Project"}, {"formula": "Ba4YCu3O9", "space_group": "Pm-3n", "share_of_atoms": 0.136, "formation_energy_eV_per_atom": -2.271, "structure_is_from": "the Materials Project"}, {"formula": "BaY2CuO5", "space_group": "Pnma", "share_of_atoms": 0.048, "formation_energy_eV_per_atom": -2.987, "structure_is_from": "the Materials Project"}], "energy_above_that_mixture_meV_per_atom": 4}, "measured": ["The measured superconducting critical temperature is 57.5 K, by magnetisation, on a single crystal (Doiron-Leyraud et al., arXiv:0801.1281, 2008).", "Measured: volume 13.92 Å³/atom (diffraction).", "Measured: volume 14.02 Å³/atom (diffraction)."], "notes_on_the_results": {"notes": ["Through its 9 O, Ba shares faces with 4 Ba, 1 Y and 4 Cu, edges with 2 Cu, and corners with 6 Ba, 4 Y and 2 Cu. Through its 8 O, Y shares faces with 2 Ba, edges with 4 Y and 8 Cu, and corners with 8 Ba. Through its 4 O, Cu1 shares edges with 8 Ba, and corners with 4 Cu (Cu–O–Cu 180°). Through its 2 O, Cu2 shares corners with 8 Ba and 2 Cu (Cu–O–Cu 180°). Through their 5 O, Cu3 and Cu4 each share faces with 4 Ba, edges with 4 Y, and corners with 5 Cu (Cu–O–Cu 167 to 180°).", "Learned potentials relaxed some other structures of this formula and put them higher, and DFT didn't calculate them, so one may still be lower. The nearest is in space group Fmmm, and is estimated to lie about 5 meV per atom higher.", "The relaxed crystal is itself among the listed phases, one from the Materials Project, and the Materials Project or the COD lists a sample in its space group."]}, "run_times": {"relaxation_and_ground_state": ["The learned potential PET-MAD, first guess at the structure, which DFT may not use (25 atoms): 13 s on 4 vCPUs (AMD EPYC).", "r²SCAN single point, 3 runs (25 atoms): from 25 s (72 k-points, light settings) to 38 s (24 k-points, spin-polarised) on 4 vCPUs (AMD EPYC), summing to 92 s.", "r²SCAN single point, 16 runs (spin-polarised): from 15 s (25 atoms, 72 k-points, light settings) to 3.2 min (50 atoms, 150 k-points) on 16 vCPUs, summing to 12 min.", "r²SCAN relaxation, 5 runs (spin-polarised): from 30 s (25 atoms, 120 k-points, 4 steps) to 2.3 min (50 atoms, 72 k-points, 5 steps) on 16 vCPUs (AMD EPYC), summing to 4.9 min.", "r²SCAN single point (50 atoms, 36 k-points, spin-polarised, light settings): 2.7 min on 16 vCPUs (AMD EPYC).", "r²SCAN single point with band energies (50 atoms, 150 k-points, bands at 94 k-points, spin-polarised): 3.9 min on 16 vCPUs (AMD EPYC).", "Together these used 6.4 vCPU-hours."]}}